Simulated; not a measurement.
{"formula": "LaMg3Zn2", "space_group": "C2/m", "property": "surface energy and work function", "of": {"face": "(3 1 1)", "termination": "Zn, with Zn at 0.09 Å and La2Mg6 at 0.60 Å beneath it as cut"}, "method": {"name": "r²SCAN on a slab", "program": "dft", "known_error": "In our r²SCAN tests, work functions were 0.2 eV too low on average and up to 0.7 (37 faces of 16 crystals), and five elements' mean surface energies within 21% of measurement; compounds' are untested."}, "notes": ["The surface stress is rough: in our test on one face of a metal, it went from 0.8 to 1.9 N/m with the mesh and the thickness.", "The cut breaks 10.0 La–Mg (3.57 to 3.76 Å), 10.0 Mg–Zn (2.72 to 3.07 Å), 8.0 Mg–Mg (2.96 to 3.43 Å) and 6.0 La–Zn (3.26 to 3.42 Å) bonds per nm², for the two new faces together.", "The slab is bare and stoichiometric. A learned potential (PET-OMat) chose its cut and starting positions, from which r²SCAN relaxed it. A reconstruction may have been missed, and no other thickness was tried."], "structure": {"cell": {"a": 16.655, "b": 4.505, "c": 8.205, "beta": 116.62}, "sites": [["La", "4i", 0.148, 0, 0.0658], ["Mg", "4i", 0.0445, 0, 0.3712], ["Mg", "4i", 0.3144, 0, 0.5519], ["Mg", "4i", 0.4006, 0, 0.3036], ["Zn", "4i", 0.2007, 0, 0.7143], ["Zn", "4i", 0.4806, 0, 0.841]], "relaxed_in": "r²SCAN", "starting_structure": "a calculated one from the Alexandria database", "slab": {"atoms": 48, "thickness_A": 11.0, "surface_cell": {"a": 9.36, "b": 10.72, "gamma": 90.1}}}, "values": {"surface_energy_J_per_m2": 0.87, "work_function_eV": 3.57, "tensile_surface_stress_averaged_over_directions_N_per_m": 0.3, "outer_atoms_move_out_from_slab_middle_A": {"Zn": -0.33}}, "ground_state": {"method": "r²SCAN", "program": "dft", "energy_above_hull_meV_per_atom": 31, "magnetic_order": "none"}, "run_times": {"this_property": ["The learned potential PET-OMat, first guess at the structure, which DFT may not use (12 atoms): 16 s on 4 vCPUs (AMD EPYC).", "The learned potential PET-OMat, screening and relaxations of candidate slabs, 3 runs (at most 112 atoms): from 33 s (1 face) to 5.4 min (17 faces) on 16 vCPUs (AMD EPYC), summing to 7.4 min.", "r²SCAN relaxation in a fixed cell, 4 runs (cell with vacuum): from 51 s (60 atoms, 15 k-points, 5 steps) to 6.6 min (72 atoms, 16 k-points, 6 steps) on 16 vCPUs, summing to 15 min.", "r²SCAN single point, 7 runs: from 29 s (12 atoms, 864 k-points) to 1.9 min (72 atoms, 24 k-points, cell with vacuum) on 16 vCPUs, summing to 8.0 min.", "Together these used 8.2 vCPU-hours.", "These runs were for 4 cuts of its faces together."]}}